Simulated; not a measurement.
{"material": "amorphous Hf₆₀Zr₄₀ oxide", "family": "amorphous high-κ oxides", "design": {"base": "Hf", "second": "Zr", "second_percent": 40, "third": null, "third_percent": 0, "fourth": null, "fourth_percent": 0, "nitrogen": 0}, "nominal_atomic_percent": {"Hf": 20.0, "O": 66.67, "Zr": 13.33}, "method": "One cell of this glass, which learned potentials quenched from the melt and DFT then relaxed. One cell's values scatter about the glass's. Springs kept the hot anions from pairing. So fast a quench leaves more disorder than a real glass has, and the composition may really crystallise or unmix. VASP then calculated the cells in r²SCAN+rVV10 at one k-point, without spin. A cell counts as relaxed if no force is over 0.15 eV/Å. A learned potential proposes how the ions follow a strain or a field, and directions in which it slides are pinned. That can leave one cell's modulus a fifth too high. The moduli are Voigt's averages, an upper bound. Neighbours are counted within 1.32 times the cation's usual distance to its three nearest anions, and their means are over the cations. The mean bond length averages each kind of bond's median. The formation energy is from the elements' crystals and molecules, whose runs had their own cutoff and k-meshes, with no correction. The electrons' responses are plain r²SCAN's. The spectrum is of independent electrons on a finer mesh, with the empty bands raised by HSE06's shift. Tauc's line is fitted where α is 30,000 to 200,000 per cm, and no gap is given where it ends well below the cells' lowest transitions. The index is at 633 nm, from ε∞ in a finite field, with that spectrum's dispersion.", "check_against_measurements": {"summary": "Against measurements on dense films and bulk glasses of oxides and oxynitrides, this method's mean error, and its root-mean-square error in a change, were: density 1% low and 5% (45 cases); Young's modulus 18% low and 21% (29 cases); index 1% high and 3% (34 cases); dielectric constant κ 3% low and 37% (76 cases); Tauc gap 13% low and 23% (31 cases, and 1 with no value). Over amorphous materials of all sorts, they were 1% high and 2% for 50 bond lengths, and 1% high and 13% for 53 coordination numbers. No formation energy or thermal conductivity was compared.", "properties": {"density": {"bar": "met", "least_change_taken_as_resolved": "12%"}, "Young's modulus": {"bar": "missed, with an error in a change of 21% (23% among films), against a bar of 11% and 64% for predicting no change", "least_change_taken_as_resolved": "26%"}, "refractive index": {"bar": "missed, with an error in a change of 4.1% among films, against a bar of 3.5% and 19% for predicting no change", "least_change_taken_as_resolved": "7%"}, "dielectric constant κ": {"bar": "missed, with an error in a change of 37% (45% among films), against a bar of 15% and 90% for predicting no change", "least_change_taken_as_resolved": "57%"}, "Tauc gap": {"bar": "missed, with an error in a change of 23%, against a bar of 9% and 39% for predicting no change", "least_change_taken_as_resolved": "26%"}, "mean bond length": {"bar": "missed, with an error in a change of 2.7% among films, against a bar of 2% and 22% for predicting no change", "least_change_taken_as_resolved": "4%"}, "mean coordination number": {"bar": "missed, with an error in a change of 13% (15% among films), against a bar of 10% and 69% for predicting no change", "least_change_taken_as_resolved": "17%"}}}, "known_limit": "In the comparison with measurements, five of nine films with much La or Zr had a calculated κ of 1.6 to 1.8 times the measured one, though two of LaLuO₃ had a third too little. So a rise in κ that comes from adding either may not be real.", "atoms_in_the_cell": {"Hf": 20, "O": 66, "Zr": 13}, "density_g_per_cm3": 7.747, "youngs_modulus_gpa": 128.866, "mean_coordination": 6.455, "mean_bond_length_angstrom": 2.123, "formation_energy_ev_per_atom": -3.682, "static_dielectric_constant": 20.326, "refractive_index": 2.113, "tauc_gap_ev": 5.062, "bulk_modulus_gpa": 78.018, "shear_modulus_gpa": 52.611, "electronic_dielectric_constant": 4.325, "hse06_gap_between_levels_at_gamma_ev": 4.87, "failures": [], "structure_from_the_learned_potential": {"cubic_cell_side_angstrom": 10.791, "positions_angstrom": {"Hf": [[6.336, 4.59, 5.346], [1.282, 9.027, 7.259], [4.184, 2.372, 3.375], [6.849, 6.967, 0.76], [4.833, 9.463, 1.953], [6.018, 2.091, 7.479], [2.819, 3.388, 6.197], [6.936, 0.924, 4.444], [9.446, 3.795, 5.536], [6.247, 3.912, 1.442], [7.172, 9.364, 7.045], [4.714, 1.31, 0.149], [4.036, 5.683, 3.25], [2.579, 0.741, 8.859], [9.247, 8.024, 9.233], [9.204, 7.055, 3.708], [8.163, 2.47, 9.89], [8.083, 9.966, 1.171], [9.698, 10.053, 4.536], [1.093, 4.853, 3.676]], "O": [[1.905, 2.392, 7.78], [2.716, 8.346, 5.834], [6.056, 10.607, 0.834], [3.627, 10.282, 10.206], [2.525, 5.079, 2.031], [5.528, 10.126, 3.88], [8.816, 9.74, 8.219], [7.945, 4.904, 6.55], [10.759, 7.794, 7.931], [6.951, 2.633, 5.6], [5.908, 9.57, 8.515], [4.137, 7.857, 3.245], [4.911, 7.976, 0.451], [10.093, 5.484, 4.583], [4.61, 1.535, 8.807], [2.332, 6.302, 4.415], [8.611, 1.051, 0.633], [5.492, 4.074, 3.538], [0.532, 1.599, 1.16], [10.682, 6.87, 10.551], [5.922, 0.313, 6.27], [0.865, 10.473, 8.652], [5.201, 6.579, 8.272], [3.108, 10.45, 7.27], [5.679, 5.919, 2.099], [8.361, 3.613, 1.115], [8.316, 0.243, 3.124], [8.287, 6.32, 10.01], [10.237, 1.764, 9.391], [0.431, 6.808, 2.689], [6.255, 5.192, 10.624], [0.03, 3.998, 2.056], [9.483, 8.884, 2.543], [7.535, 8.602, 10.588], [8.44, 0.165, 5.879], [2.535, 5.142, 7.106], [6.352, 2.414, 0.031], [0.027, 8.33, 4.726], [3.194, 4.046, 4.312], [4.884, 3.775, 6.637], [3.82, 1.6, 5.221], [5.42, 8.557, 6.033], [6.119, 1.878, 2.901], [0.001, 0.591, 3.462], [6.732, 8.482, 2.326], [2.546, 10.18, 4.095], [8.068, 8.571, 4.881], [4.284, 3.138, 1.32], [1.783, 9.144, 1.859], [6.841, 3.587, 8.575], [9.916, 2.646, 7.061], [8.948, 2.793, 3.958], [4.961, 6.163, 5.178], [3.823, 0.531, 1.996], [2.692, 1.948, 10.519], [7.741, 1.268, 8.326], [0.132, 10.445, 6.207], [2.195, 2.357, 2.858], [2.883, 7.95, 8.336], [7.395, 6.16, 4.255], [0.885, 4.3, 10.363], [9.84, 9.415, 0.019], [8.661, 6.386, 1.789], [0.833, 3.643, 5.326], [7.75, 7.49, 7.783], [9.295, 4.166, 9.423]], "Zr": [[1.692, 0.428, 2.388], [9.803, 5.127, 0.441], [7.022, 5.606, 8.56], [1.957, 3.327, 1.019], [9.592, 2.002, 2.195], [4.057, 10.222, 5.538], [6.163, 7.823, 4.287], [0.122, 8.218, 1.187], [9.791, 0.582, 7.671], [3.698, 6.695, 6.867], [0.272, 3.357, 8.674], [4.501, 8.616, 9.386], [1.891, 8.181, 3.886]]}}, "structure_relaxed_by_dft": {"cubic_cell_side_angstrom": 10.76, "positions_angstrom": {"Hf": [[6.303, 4.581, 5.333], [1.266, 8.981, 7.225], [4.167, 2.368, 3.359], [6.84, 6.945, 0.769], [4.795, 9.437, 1.933], [5.996, 2.082, 7.459], [2.782, 3.331, 6.172], [6.925, 0.929, 4.422], [9.385, 3.797, 5.526], [6.24, 3.892, 1.449], [7.143, 9.362, 7.04], [4.712, 1.307, 0.142], [4.025, 5.676, 3.247], [2.553, 0.71, 8.856], [9.211, 7.997, 9.204], [9.204, 7.035, 3.717], [8.152, 2.46, 9.846], [8.054, 9.941, 1.174], [9.684, 10.033, 4.517], [1.103, 4.817, 3.673]], "O": [[1.892, 2.338, 7.754], [2.714, 8.316, 5.806], [6.037, 10.577, 0.834], [3.602, 10.225, 10.211], [2.526, 5.077, 2.024], [5.51, 10.107, 3.862], [8.8, 9.711, 8.187], [7.912, 4.906, 6.552], [10.701, 7.74, 7.869], [6.948, 2.638, 5.597], [5.873, 9.552, 8.506], [4.111, 7.844, 3.232], [4.904, 7.946, 0.45], [10.093, 5.465, 4.593], [4.592, 1.522, 8.792], [2.325, 6.274, 4.431], [8.587, 1.058, 0.627], [5.472, 4.064, 3.536], [0.531, 1.596, 1.133], [10.656, 6.863, 10.5], [5.909, 0.315, 6.252], [0.847, 10.41, 8.627], [5.157, 6.547, 8.24], [3.126, 10.382, 7.286], [5.686, 5.917, 2.125], [8.343, 3.618, 1.1], [8.298, 0.249, 3.102], [8.262, 6.287, 9.989], [10.227, 1.777, 9.348], [0.453, 6.792, 2.682], [6.22, 5.176, 10.604], [0.034, 3.99, 2.05], [9.476, 8.867, 2.548], [7.513, 8.574, 10.55], [8.421, 0.183, 5.842], [2.481, 5.076, 7.114], [6.346, 2.405, 0.035], [0.034, 8.303, 4.727], [3.186, 4.033, 4.298], [4.857, 3.772, 6.619], [3.813, 1.598, 5.214], [5.412, 8.536, 6.013], [6.119, 1.893, 2.876], [0.004, 0.618, 3.447], [6.71, 8.475, 2.312], [2.523, 10.165, 4.089], [8.054, 8.556, 4.857], [4.277, 3.133, 1.321], [1.809, 9.129, 1.842], [6.824, 3.559, 8.556], [9.868, 2.64, 7.034], [8.887, 2.804, 3.937], [4.945, 6.154, 5.159], [3.816, 0.552, 2.008], [2.688, 1.927, 10.502], [7.713, 1.24, 8.299], [0.153, 10.425, 6.172], [2.175, 2.381, 2.847], [2.834, 7.885, 8.299], [7.395, 6.133, 4.253], [0.894, 4.304, 10.32], [9.808, 9.397, 0.021], [8.665, 6.396, 1.79], [0.83, 3.6, 5.319], [7.705, 7.478, 7.777], [9.279, 4.163, 9.386]], "Zr": [[1.687, 0.441, 2.363], [9.784, 5.125, 0.433], [6.981, 5.585, 8.541], [1.97, 3.338, 0.997], [9.563, 2.007, 2.184], [4.039, 10.18, 5.527], [6.16, 7.807, 4.268], [0.135, 8.204, 1.172], [9.778, 0.587, 7.64], [3.644, 6.629, 6.842], [0.285, 3.387, 8.619], [4.466, 8.565, 9.349], [1.892, 8.153, 3.861]]}}, "run_times": ["melt and quench on the learned potential PET-MAD-S 1.6 (with VASP's single points, to correct its pressure), 6 runs (99 to 102 atoms): 3,705 to 4,914 s each on 4 vCPUs (Intel Xeon).", "r²SCAN+rVV10 relaxation in VASP, 6 runs (99 to 102 atoms): 340 to 834 s each on 16 vCPUs (AMD EPYC).", "r²SCAN response to a field in VASP, 4 runs (99 to 102 atoms): 1,452 to 2,367 s each on 16 vCPUs (AMD EPYC).", "r²SCAN+rVV10 force constants in VASP, 4 runs (99 to 102 atoms): 559 to 889 s each on 16 vCPUs (AMD EPYC, Intel Xeon).", "r²SCAN+rVV10 elastic constants in VASP, 6 runs (99 to 102 atoms): 806 to 1,573 s each on 16 vCPUs (AMD EPYC, Intel Xeon).", "HSE06 levels in VASP, 4 runs (99 to 102 atoms): 200 to 443 s each on 16 vCPUs (AMD EPYC, Intel Xeon).", "r²SCAN optical spectrum in VASP, 4 runs (99 to 102 atoms): 737 to 1,005 s each on 16 vCPUs (AMD EPYC, Intel Xeon)."]}